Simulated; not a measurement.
{"step": "Ni(PF3)4* → Ni(PF3)3* + PF3*", "covered_by": "Ni*, 12 in the cell, or 7.8 a nm²", "face": "NiSi(111)", "about": "Part of a network of reactions for the thermal atomic layer deposition of NiSi on itself. The slab was cut from the crystal at rev-vdW-DF2's lattice (a = 5.156, b = 3.364, c = 5.600 Å), and is 8.2 Å thick, with its lowest 57% of atoms held and Ni and Si outermost. In rev-vdW-DF2 it had the lowest surface energy, by only 1 to 3%, of 39 endings of 9 low-index faces that aren't polar, each in its smallest cell, at chemical potentials midway between those of the film's equilibria with its two neighbouring solids. In rev-vdW-DF2's tests of this slab with Cl, CO and an adatom, a finer k-mesh than the energies' moved an energy of adsorption by up to 0.01 eV (0.8%), a wider cell (where the site was the same) by 0.009 eV (0.7%), and more held layers by 0.03 eV (2.3%), where the percentages are of those energies' mean size.", "method": "Plane-wave PAW DFT in our DFT code. rev-vdW-DF2 made the structures and vibrations, from starts that learned potentials proposed, and r²SCAN+rVV10, optB88-vdW and RPBE are single points on those structures. optB88-vdW is close kin to rev-vdW-DF2, so their agreement shows little. RPBE has no dispersion, so it binds large fragments too weakly, to the slab and to each other. A star marks what is adsorbed. Energies are electronic, with no zero-point energy unless they say so. PET-MAD ran with D3 dispersion. The slab is Ni56Si64, with its lowest 68 atoms held, in a cell of 1.54 nm² by 27.5 Å, with a dipole correction. Its k-mesh is 2×2 shifted for structures and 3×3 shifted for energies, which are extrapolated from a Gaussian smearing of 0.2 eV. Each energy had a search for lower electronic states. rev-vdW-DF2's also tested for a magnet, and the other methods have spin only where it found one. But r²SCAN+rVV10, which favours magnets, was tried with spin on this layer in any case. In a bond or a structure the slab's atoms are marked (s) and the layer's (l), and z is from the slab's highest atom under the layer alone. Atoms count as bonded within 1.22 times the sum of their covalent radii plus 0.1 Å, and hollows of different stacking aren't told apart. Wavenumbers are with the slab held still, so by the reduced mass the stretch of a bond to one of its atoms is too low, by up to about half where that atom is much the lighter. The layer is held still too, so the stretch of a heavy atom's bond to one of its light atoms can be several times too low. The layer serves as the surface. Its atoms stay near their places in the lowest arrangement found in which all touch the slab, and none of the slab's moves by over about 1.8 Å. Each energy is taken against that layer alone. Whatever the equation names is added to the whole layer. Whether such a layer would form, or last at a process's temperature, isn't tested here. Each reactant and product is at its lowest found, in a cell of its own with the whole layer. But Ni(PF3)4* was sought by landing the free molecule, so a lower form may lie behind a barrier. A path may pass through such a form, and the values still count from the given one.", "the_layer_alone_in_rev-vdW-DF2": {"copies_by_their_bonds": {"Ni to 4 Ni and 4 Si": 4, "Ni to 1 Ni and 4 Si": 4, "Ni to 2 Ni and 3 Si": 4}, "contacts_of_bonding_length_between_copies": {"Ni–Ni": 12}, "it_rebuilds_the_face": "It moves atoms of the slab by up to about 1.1 Å."}, "search": "The learned potential PET-MAD began 18 scans and 40 guesses with the bonds half made, and refined the lowest. DFT tried 4 of its lowest paths, and a lower one may exist. Moves between sites are taken to be faster than the step.", "known_errors": ["Against 15 barriers of small molecules on Ru, Rh, Ir and NiAl, derived from measurements (three are those of functionals that match molecular beams, one of them RPBE), the mean absolute error was 0.41 eV (46% of the mean size) in rev-vdW-DF2, 0.50 (55%) in r²SCAN+rVV10, 0.35 (39%) in optB88-vdW and 0.16 (18%) in RPBE. On average rev-vdW-DF2 put the 7 from the gas 0.56 eV (77%) too low, the 5 splittings on the surface 0.29 eV (31%) too low and the 3 recombinations 0.28 eV (22%) too high. In rev-vdW-DF2, 29 differences between them of over 0.2 eV (0.87 on average) were 58% off, and 86% had the right sign. So rev-vdW-DF2 missed our pass mark (0.2 eV and 25%, with differences under 50% off and 85% right in sign). RPBE met it. Trends between faces are barely tested. No measured case had a halogen, a precursor or a large ligand, or was on Mo or a silicide.", "In all 26 whole reactions that were checked against tabulated enthalpies (of metal halides, carbonyls and RuO₄), all four methods put the way from the gaseous precursor to the film too far uphill, by a mean 1.6 to 1.9 eV a molecule (47% to 57% of the mean size). Their spread doesn't show this error, and how it's shared among the steps is unknown.", "That check is of clean faces. Among spectators only two values were checked, water's binding among O on Ru and CO's barrier to burning among O on Rh (with 0.44 of a layer, against the measured 0.5), and the mean absolute error was 0.18 eV (20% of the mean size) in rev-vdW-DF2, 0.33 (37%) in r²SCAN+rVV10, 0.18 (21%) in optB88-vdW and 0.27 (30%) in RPBE. These are too few for a pass.", "A lower arrangement may exist. A fragment that is no step's reactant has seldom had such a start.", "Of 161 random states and tops on covered faces, a search twice as long from another seed found one lower by over 0.1 eV for 29 (18%), by 1.12 eV at most, and only a higher one for 25. It found one for 1 of the 2 that had none.", "In 14 random cases with no spin in the narrower cells, VASP's r²SCAN+rVV10 gave the saddles' heights over their two ends within 0.008 eV of this program's on average (1.0% of their mean size), and 0.04 eV at worst."], "outcome": "On the lowest proposed path DFT found no saddle, and its start relaxed straight to the products. The top is no stationary point: DFT relaxed it with its reacting coordinates held where PET-MAD's path was highest, and with springs on any other bond within the adsorbate that was about to part. Its distances from the slab were held too, as a first relaxation slid away from that point or was otherwise unsound.", "in_rev-vdW-DF2": {"apart": {"Ni(PF3)4*": "Ni to 1 Ni; P to 1 Ni"}, "along_the_path": {"top": {"eV_against_the_top_on_the_structures_mesh": 0.0, "parting_Ni1–P11_Å": 2.4, "bonded": "Ni to 1 Ni; P to 1 Ni"}, "after": {"eV_against_the_top_on_the_structures_mesh": -1.81, "parting_Ni1–P11_Å": 4.33, "bonded": "Ni to 1 Ni and 2 Si; P to 1 Ni (×2)"}}, "at_the_top": {"bonds_to_the_slab_Å": {"Ni1–Ni(l)": [2.58], "P11–Ni(l)": [2.11]}, "own_bonds_Å": {"Ni1–P3": 2.11, "F2–P3": 1.58, "P3–F4": 1.59, "P3–F5": 1.61, "Ni1–P7": 2.1, "F6–P7": 1.57, "P7–F8": 1.58, "P7–F9": 1.57, "Ni1–P11": 2.4, "F10–P11": 1.6, "P11–F12": 1.62, "P11–F13": 1.6, "Ni1–P15": 2.11, "F14–P15": 1.62, "P15–F16": 1.58, "P15–F17": 1.58}, "bader_charge_e": -0.38, "bader_charges_e": {"Ni1": 0.04, "F2": -0.79, "P3": 2.28, "F4": -0.81, "F5": -0.81, "F6": -0.78, "P7": 2.42, "F8": -0.79, "F9": -0.78, "F10": -0.8, "P11": 2.2, "F12": -0.82, "F13": -0.8, "F14": -0.82, "P15": 2.28, "F16": -0.81, "F17": -0.79}, "work_function_eV": {"the_layer_alone": 4.9, "with_it": 5.14}, "wavenumbers_cm-1": "13i 23 29 39 42 52 62 65 70 74 80 86 92 96 133 145 159 171 183 188 193 197 201 207 251 281 301 315 327 336 347 351 359 363 393 468 474 484 492 679 696 728 753 784 789 793 806 810 842 851 862", "structure_Å": "Ni1 0.00 0.00 2.98; F2 1.36 2.35 4.53; P3 1.35 1.61 3.14; F4 2.92 1.43 3.02; F5 1.21 2.97 2.27; F6 -1.50 1.01 5.64; P7 -0.67 -0.14 4.96; F8 0.45 -0.28 6.06; F9 -1.55 -1.37 5.41; F10 -1.91 2.19 3.00; P11 -2.17 0.78 2.30; F12 -3.51 1.34 1.59; F13 -3.03 0.01 3.40; F14 1.90 -2.55 1.85; P15 0.72 -1.98 2.80; F16 -0.32 -3.12 2.49; F17 1.29 -2.59 4.15; Ni(l) -1.14 -0.08 0.66"}}, "notes": ["Ni(PF3)4* is bound differently on the clean face (no bond to the slab), so the two faces' values are of unlike states.", "Ni(PF3)4* is taken as it lands from the gas, with no full bond from its Ni to the slab. A form with one may be much lower, and may be the one in which it lands on another face.", "Past the top further bonds part, to give Ni(PF3)2* + 2 PF3*, so the path doesn't end at the equation's products.", "Where a top lies below the reactants or the products, the barrier is only the rise to the higher of those.", "In RPBE the reactant lies above the free molecule at this structure, so barriers and rates from that state mean little there."], "doubts": ["Some of these results are doubtful; see the notes after them."], "notes_on_the_results": {"doubts": ["In rev-vdW-DF2 1 of 4 starts of Ni(PF3)4* didn't stay as they were. The lowest of those became Ni(PF3)2* + 2 PF3*, 1.16 eV below the given state, which may be short-lived."]}, "run_times": ["a search for a fragment's layers with the learned potential PET-MAD (157 atoms): 8,563 s on 16 vCPUs (AMD EPYC).", "anneals by molecular dynamics, and relaxations with a learned potential, and not DFT (132 atoms): 110 s on one shared H100.", "relaxations with a learned potential, and not DFT (132 atoms): 2 s on one shared H100.", "rev-vdW-DF2 relaxation of a slab in our DFT code, 4 runs (132 atoms): 207 to 671 s each on 16 vCPUs (AMD EPYC, Intel Xeon).", "rev-vdW-DF2 single point on a slab in our DFT code, with a search for lower electronic states, 4 runs (132 to 149 atoms): 91 to 1,531 s each on 16 vCPUs (AMD EPYC, Intel Xeon).", "a search for a fragment's poses with the learned potential PET-MAD (149 atoms): 2,460 s on 16 vCPUs (Intel Xeon).", "a search for a step's saddles with the learned potential PET-MAD (149 atoms): 3,140 s on 16 vCPUs (AMD EPYC).", "rev-vdW-DF2 search for a saddle and its ends in our DFT code, with the learned potential PET-MAD choosing the steps, 2 runs (149 atoms): 3,645 to 5,110 s each on 16 vCPUs (AMD EPYC, Intel Xeon).", "r²SCAN+rVV10 single point on a slab in our DFT code, with a search for lower electronic states, 2 runs (132 to 149 atoms): 255 to 546 s each on 16 vCPUs (AMD EPYC, Intel Xeon).", "optB88-vdW single point on a slab in our DFT code, with a search for lower electronic states, 2 runs (132 to 149 atoms): 203 to 304 s each on 16 vCPUs (Intel Xeon).", "RPBE single point on a slab in our DFT code, with a search for lower electronic states, 2 runs (132 to 149 atoms): 84 to 138 s each on 16 vCPUs (AMD EPYC, Intel Xeon).", "r²SCAN+rVV10 single point on a slab in our DFT code, with a search for lower electronic states, 2 runs (132 to 149 atoms): 396 to 507 s each on 32 vCPUs (AMD EPYC).", "rev-vdW-DF2 relaxation of a held top in our DFT code, with the learned potential PET-MAD choosing the steps (149 atoms): 123 s on 16 vCPUs (AMD EPYC).", "rev-vdW-DF2 force constants of an adsorbate by finite differences in our DFT code, 3 runs (149 atoms): 1,026 to 1,738 s each on 16 vCPUs (AMD EPYC, Intel Xeon)."]}